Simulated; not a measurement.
{"formula": "Cu2GeS3", "space_group": "Imm2", "property": "lattice thermal conductivity", "of": {"temperature_K": 300}, "method": {"name": "the phonons' Boltzmann equation with three-phonon, four-phonon and isotope scattering but none by electrons, and wave-like tunnelling between branches, on forces from r²SCAN", "program": "The DFT code, phono3py 4.13 and FourPhonon 1.3, with our own scripts for the force constants", "known_error": "In our test of r²SCAN near 300 K on 44 crystals that are bonded in three dimensions, it lay typically 13% above single crystals' measured values and 50% above polycrystals', and one in ten was off by a factor of 2. None of those was a metal or a magnet, or held hydrogen."}, "notes": ["The crystal is taken as perfectly ordered, and any mixing of its elements on one kind of site, as in a solid solution, would usually lower the conductivity, and greatly if their masses differ widely.", "The conductivity is a mean over directions, for the perfect lattice as it is at 0 K, whether or not that survives to this temperature.", "The force constants were fitted to the forces in 244 randomly displaced supercells, without the long-range forces of Born charges, which need a gap.", "In r²SCAN the crystal has no gap, or one of under 0.1 eV. Heat that electrons carry, which is most of a good metal's, is left out, and so is their scattering of phonons. In our test, InAs, InSb and black phosphorus, whose calculated gaps are under 0.1 eV, came within 13% of their measured conductivities. Cu, TiC and θ-TaN came within 15% of the lattice's part in published calculations that have that scattering, but W was 4 times as high. Al was about 2 to 3.5 times as high as published even without it. TiN, HfN, TaC and NbC, which were checked for their high values, were 4 to 9 times as high as published lattice parts.", "The strongest bonds set the cubic forces' share, which says little of a loosely held atom.", "The carriers' medians are weighted by the heat that each mode carries, and that of the free path needn't be the product of the other two. These medians follow whichever modes still carry the heat, so more scattering can raise them.", "Branches are counted from the lowest at each wavevector.", "The phonons' mesh has 2,210 wavevectors, and a listed mode's share of the heat is that of all its equivalent wavevectors together. The modes nearest Γ also stand for the longer waves that the mesh misses, so their shares, and those of the lowest frequencies, depend on the mesh.", "Tunnelling between branches is in the conductivity, and is left out of the shares of the heat and of the medians. Tunnelling isn't calculated again for any figure in grains, with one isotope or without four-phonon scattering.", "The grains' walls are taken to scatter every phonon.", "The heat capacity and the diffusivity too are the vibrations' alone.", "The supercells' electrons are smeared by 0.2 eV, which weakens any anomaly that comes from the Fermi surface.", "Wavevectors q are in the reciprocal axes of the conventional cell.", "The remaining notes are on the crystal's structure and ground state.", "r²SCAN puts Cu's and Ag's filled d levels too high, so such a compound's gap is typically 0.6 to 1.1 eV too narrow, and can close."], "structure": {"cell": {"a": 3.748, "b": 11.104, "c": 5.277}, "sites": [["Cu", "4d", 0, 0.3334, 0], ["Ge", "2a", 0, 0, 0.0305], ["S", "2b", 0, 0.5, 0.2591], ["S", "4d", 0, 0.1678, 0.2563]], "relaxed_in": "r²SCAN", "starting_structure": "a calculated one from the Materials Project"}, "values": {"conductivity_W_per_m_K": 7.1, "conductivity_by_axis_W_per_m_K": {"a": 7.6, "b": 7.2, "c": 6.4}, "isotopically_pure_conductivity_W_per_m_K": 7.1, "conductivity_in_100_nm_grains_W_per_m_K": 3.3, "lattice_thermal_diffusivity_mm2_per_s": 3.4, "isochoric_heat_capacity_MJ_per_m3_K": 2.05, "heat_carriers": {"median_free_path_nm": 130, "median_speed_km_per_s": 2.7, "median_lifetime_ps": 43, "percent_of_heat_capacity_that_carries_half_the_heat": 0.42}, "frequency_below_which_heat_is_carried_cm-1": {"50%": 40, "90%": 79}, "percent_of_heat_by_frequency_cm-1": {"0 to 20": 14, "20 to 40": 36, "40 to 60": 28, "60 to 80": 12, "80 to 100": 2, "100 to 120": 3, "over 120": 5}, "percent_of_heat_by_branch": {"1": 38, "2": 30, "3": 21, "4": 2, "5": 1, "6": 1, "7 to 18": 6}, "modes_that_carry_the_most_heat": [{"branch": 1, "at": "q = (1/17, 1/5, 1/13)", "equivalent_wavevectors": 8, "frequency_cm-1": 21, "speed_km_per_s": 2.9, "lifetime_ps": 130, "percent_of_heat": 3.0}, {"branch": 3, "at": "q = (0, 0, 1/13)", "equivalent_wavevectors": 2, "frequency_cm-1": 24, "speed_km_per_s": 4.9, "lifetime_ps": 130, "percent_of_heat": 2.5}, {"branch": 1, "at": "q = (0, 1/5, 0)", "equivalent_wavevectors": 2, "frequency_cm-1": 13, "speed_km_per_s": 2.2, "lifetime_ps": 470, "percent_of_heat": 2.4}, {"branch": 2, "at": "q = (0, 1/5, 1/13)", "equivalent_wavevectors": 4, "frequency_cm-1": 20, "speed_km_per_s": 2.6, "lifetime_ps": 220, "percent_of_heat": 2.4}, {"branch": 3, "at": "q = (1/17, 1/5, 0)", "equivalent_wavevectors": 4, "frequency_cm-1": 39, "speed_km_per_s": 4.8, "lifetime_ps": 62, "percent_of_heat": 2.4}, {"branch": 2, "at": "q = (0, 1/5, 0)", "equivalent_wavevectors": 2, "frequency_cm-1": 20, "speed_km_per_s": 3.3, "lifetime_ps": 190, "percent_of_heat": 2.1}, {"branch": 3, "at": "q = (0, 1/5, 0)", "equivalent_wavevectors": 2, "frequency_cm-1": 34, "speed_km_per_s": 5.4, "lifetime_ps": 68, "percent_of_heat": 2.1}, {"branch": 3, "at": "q = (1/17, 0, 1/13)", "equivalent_wavevectors": 4, "frequency_cm-1": 40, "speed_km_per_s": 5.4, "lifetime_ps": 47, "percent_of_heat": 2.1}], "heat_capacity_weighted_anharmonic_linewidth_percent_of_frequency": 3.1, "cubic_forces_at_classical_thermal_displacements_percent_of_harmonic": 22, "four_phonon_percent_of_heat_carrying_phonons_scattering": 12, "tunnelling_percent_of_conductivity": 2}, "measured": ["Measured on Cu2GeS3 (high-temperature modification, F-43m): thermal conductivity 1.2 W/(m K) (sample with excess chalcogen).", "Measured on Cu2GeS3 (high-temperature, F-43m): thermal conductivity 1.2 W/(m K) (300 K).", "Measured on Cu2GeS3 (phase not stated): thermal conductivity 1.2 W/(m K) (300 K, with excess Ge).", "Measured on Cu2GeS3 (high-temperature modification, F-43m): thermal conductivity 1.2 W/(m K) (sample with excess S)."], "ground_state": {"method": "r²SCAN", "program": "dft", "energy_above_hull_meV_per_atom": 11, "magnetic_order": "none"}, "notes_on_the_results": {"notes": ["The conductivity would be 15% higher without four-phonon scattering, and unchanged in the relaxation-time approximation.", "Our own correction for the longest sound waves, which phono3py's mesh samples poorly, gives 15% of the conductivity.", "A separate calculation of its harmonic spectrum, by frozen waves, found no imaginary mode at its own wavevectors."]}, "run_times": {"this_property": ["Drawing of randomly displaced supercells: 1 s on 4 vCPUs (AMD EPYC).", "r²SCAN single point, 200 runs: from 7 s (18 atoms, 60 k-points) to 84 s (24 atoms, 70 k-points) on 16 vCPUs, summing to 54 min.", "r²SCAN single point, 48 runs (18 atoms, 48 k-points): 17 to 79 s each on 4 vCPUs, summing to 26 min.", "phono3py and FourPhonon, phonon Boltzmann transport with three-phonon scattering and randomly sampled four-phonon processes, after a fit of force constants to given forces (6 atoms, 2,210 three-phonon q-points): 6.5 min on 16 vCPUs (AMD EPYC).", "Together these used 18 vCPU-hours."]}}